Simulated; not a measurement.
{"formula": "La2NiGaSe5", "space_group": "Cmc2_1", "property": "band gap", "method": {"name": "HSE06, without phonons or spin–orbit coupling", "program": "dft", "known_error": "In our tests on 44 magnetic insulators of 3d metals, HSE06 missed the measured gap, mostly an edge of absorption, by 0.7 eV on average, and was usually too wide."}, "notes": ["Whether the gap is direct is judged in the zone of the magnetic cell, which is twice as large as the crystal's primitive cell and folds its bands.", "HSE06 can open a false gap in a magnetic chalcogenide, pnictide or intermetallic compound of V, Cr, Fe, Co or Ni that is really a metal, or make a real gap far too wide: in one of our tests three times the measured one.", "The remaining notes are on the crystal's structure and ground state.", "r²SCAN can choose the wrong magnetic order, or give one to a crystal that really has none."], "caution": "The crystal's structure or ground state is in some doubt; see the notes after the results.", "values": {"band_gap_eV": 0.88, "gap_type": "direct", "least_direct_gap_eV": 0.88, "sizes_of_the_largest_moments_within_atomic_spheres_μB": {"Ni": 0.93}}, "structure": {"cell": {"a": 4.137, "b": 18.22, "c": 11.831}, "sites": [["La", "4a", 0, 0.1089, 0], ["La", "4a", 0, 0.1352, 0.3764], ["Ni", "4a", 0, 0.2669, 0.536], ["Ga", "4a", 0, 0.4247, 0.2327], ["Se", "4a", 0, 0.0499, 0.6249], ["Se", "4a", 0, 0.3102, 0.3392], ["Se", "4a", 0, 0.294, 0.028], ["Se", "4a", 0, 0.3602, 0.6789], ["Se", "4a", 0, 0.5039, 0.3988]], "relaxed_in": "r²SCAN", "starting_structure": "a calculated one from the Alexandria database"}, "ground_state": {"method": "r²SCAN", "program": "dft", "energy_above_hull_meV_per_atom": 90, "band_gap_eV": 0.28, "magnetic_order": "antiferromagnetic"}, "notes_on_the_results": {"notes": ["The remaining notes are on the crystal's structure and ground state.", "Calculated moments can open a gap as narrow as this crystal's in one that is really a metal, as r²SCAN's do in TaSe₂, though a real gap may also be wider."]}, "run_times": {"this_property": ["HSE06 single point with band energies, 3 runs (36 atoms, 6 k-points, spin-polarised): from 2.6 min to 3.1 min (both of those: bands at 8 k-points) on 32 vCPUs (AMD EPYC), summing to 8.5 min.", "PBEsol+U single point, 2 runs (36 atoms, 4 k-points, spin-polarised): 27 to 30 s each on 4 vCPUs (AMD EPYC).", "PBEsol+U search for the lowest filling of the orbitals (36 atoms, 4 k-points, spin-polarised, light settings): 3.4 min on 4 vCPUs (AMD EPYC).", "Together these used 4.8 vCPU-hours."]}}